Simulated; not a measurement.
{"formula": "CdS", "space_group": "P6_3mc", "property": "the electronic and static permittivities, Born charges and optical vibrations at Γ", "method": {"name": "the dielectric response, starting from the crystal as relaxed in r²SCAN", "program": "our DFT code", "run_in": "r²SCAN", "as_run": ["Our DFT code calculated the response to a field and the vibrations at Γ by perturbation theory in r²SCAN, for the relaxed crystal. The k-mesh may be coarse for the vibrations. It wasn't refined further, since a small error in their forces would change the static permittivity by under 4%."], "by_quantity": ["birefringence: r²SCAN, of the electrons alone, at long wavelengths; in size", "refractive index: r²SCAN, of the electrons alone, at long wavelengths"], "in_general": "Perturbation theory gives the electronic permittivity and, except in most magnets, the Born charges. Where it can't take the ground state's functional, another stands in. Harmonic vibrations give the ions' part. Against measurements, r²SCAN's electronic permittivity was typically 5% off (HSE06's 2%), at worst 31% high or 66% low, and the top frequency 3%. Across 120 crystals, r²SCAN's static permittivity was typically 4% off below 20, and 21% above. Our DFT code gives the electrons' response and force constants. A repeat uses VASP. Our own scripts take slopes where runs give only forces or Berry phases, impose symmetry and sum rules, find the modes, and apply Gonze and Lee's formulas."}, "notes": ["Our DFT code calculated the response to a field and the vibrations at Γ by perturbation theory in r²SCAN, for the relaxed crystal. The k-mesh may be coarse for the vibrations. It wasn't refined further, since a small error in their forces would change the static permittivity by under 4%."], "values": {"electronic_permittivity": 5.4, "static_permittivity": 8.9, "refractive_index": 2.324, "birefringence": 0.015, "lowest_optical_vibration_at_Γ_in_cm⁻¹": 42, "highest_vibration_at_Γ_without_the_longitudinal_shift_in_cm⁻¹": 295, "highest_vibration_at_Γ_with_the_longitudinal_shift_in_cm⁻¹": 295}, "structure": {"cell": {"a": 4.164, "c": 6.766}, "sites": [["Cd", "2b", "1/3", "2/3", 0], ["S", "2b", "1/3", "2/3", 0.377]], "relaxed_in": "r²SCAN", "starting_structure": "a measured one from the Crystallography Open Database"}, "notes_on_the_results": {"notes": ["Electronic permittivity ε∞, with the ions held: 5.38 in the plane of a and b and 5.45 along c, with a mean of 5.40. Well below the gap and above the vibrations, the mean gives a refractive index of 2.324, and the birefringence is 0.015, with the higher index for a field along c.", "Born charges in e, as means over directions: Cd +2.17, S −2.17. For a shift and a field along c they are +2.22 and −2.22.", "Static permittivity, with the ions free and the cell held: 8.72 in the plane of a and b and 9.30 along c, with a mean of 8.91. Of the 3.51 that the ions add to the mean, 2.23 comes from the vibration at 231 cm⁻¹ (kinetic energy 78% S and 22% Cd) and 1.28 from that at 223 cm⁻¹ (78% S and 22% Cd). The polar vibrations' mean frequency, weighted by what each adds and taken over inverse squares, is 228 cm⁻¹.", "Optical vibrations at Γ, without the longitudinal shift, in cm⁻¹: 42 (×2), 133, 223*, 231* (×2), 245 (×2), 295. Those marked * are infrared-active. The lowest one's kinetic energy is 83% Cd and 17% S, and the highest one's 97% S. With the field that a long polar wave brings, the highest frequency in any direction is 295 cm⁻¹."]}, "run_times": {"this_calculation": ["Our DFT code, r²SCAN DFPT Γ-point phonons, permittivity and Born charges with their ground state (4 atoms, 196 k-points, 600-point k-mesh for the field's response in a reduced basis): 95 s on 4 vCPUs (Intel Xeon)."]}}